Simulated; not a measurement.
{"formula": "RhPSe", "space_group": "P2_13", "property": "point defect", "of": {"defect": "Se vacancy"}, "method": {"name": "DD-RSH-CAM supercell at one k-point, with the atoms held where r²SCAN left them after a search in PBEsol, and corrected for its size", "program": "VASP 6.6.1, with our DFT code for the band gap and the permittivities, and pydefect 0.10.1 for the correction", "known_error": "Seven anion vacancies' levels were 0.2 eV from measured ones on average."}, "notes": ["VASP then ran DD-RSH-CAM on four of the defect's structures and on the perfect cell, with the atoms held. Those are the states that were stable in r²SCAN or might become so, and the hybrid hasn't tested any other charge. The valence-band top is the perfect cell's highest level, moved by r²SCAN's step from its k-point to the true top, and the gap of 1.7 eV is DD-RSH-CAM's by our DFT code. DD-RSH-CAM's share of exact exchange falls from 100% at short range to 6% at long range, which is the inverse of the crystal's electronic permittivity, and is half way between at 0.3 Å. Where a band edge is made of d levels whose shell isn't full, DD-RSH-CAM's gap can be far too wide: by 1 to 3 eV in the monoxides from MnO to NiO (Liu et al., 2020, J. Phys.: Condens. Matter 32, 015502). In our tests it is 0.7 eV too wide in TiO₂, whose shell is empty, and in LiCoO₂, whose cobalt has no moment, it is 6.5 eV where HSE06 gives 4.2.", "This method has missed carriers that trap themselves on low-spin Co in its oxides, so it may miss one on Rh here, and a level near a band edge may in truth be deeper.", "The remaining notes are on the crystal's structure and ground state.", "A real form can lie above another if it is made at high pressure or temperature. DFT can also misrank two forms, as r²SCAN puts rutile above anatase, and hcp Co above bcc.", "The gap in r²SCAN is typically 20 to 30% too narrow, by our tests."], "caution": "Some of these results are doubtful; see the notes after them.", "structure": {"cell": {"a": 5.826}, "sites": [["Rh", "4a", 0.0138, 0.0138, 0.0138], ["P", "4a", 0.6135, 0.6135, 0.6135], ["Se", "4a", 0.3847, 0.3847, 0.3847]], "relaxed_in": "r²SCAN", "starting_structure": "a calculated one from the Materials Project"}, "values": {"host_band_gap_eV": 1.65}, "ground_state": {"method": "r²SCAN", "program": "our DFT code", "energy_above_hull_meV_per_atom": 20, "magnetic_order": "none"}, "notes_on_the_results": {"notes": ["Charges from +2 to −2 were calculated, in a supercell of 48 atoms whose images lie 10.1 Å apart. There, at one mean-value k-point, away from Γ, VASP relaxed 14 defect structures with PBEsol, and then, with r²SCAN, the best at each charge that the defect held. A relaxation stops, often at its first step in the second functional, once it is predicted to gain under 4 meV more in the first or 8 meV in the second, and that gain is counted. One that runs out of steps may have up to 50 meV left. The size correction (after Kumagai and Oba) uses a static permittivity of 20.", "A carrier is widely spread in the hybrid. In so small a cell its exchange with itself and the size correction then make its level too deep, so that isn't settled.", "As the Fermi level rises through the gap, the defect's charge seems to go from +2 to +1, then 0, then −1. (+2/+1) lies 0.41 eV above the valence-band top and 1.25 eV below the conduction-band bottom. (+1/0) lies 0.63 eV above the valence-band top and 1.02 eV below the conduction-band bottom. (0/−1) isn't settled, and came out 1.20 eV above the valence-band top and 0.45 eV below the conduction-band bottom.", "Counting from the valence-band top, the study from r²SCAN's energies, in HSE06's gap of 1.8 eV, has (+2/+1) at 0.58 eV; (+1/0) at 0.75 eV; (0/−1) at 1.49 eV. That puts (+2/+1) 1.27 eV, (+1/0) 1.10 eV and (0/−1) 0.36 eV below HSE06's conduction-band bottom.", "At a charge of 0, its nearest P (at first 2.31 Å away) moves about 0.35 Å inwards, and its 3 nearest Rh (at first 2.51 Å away) move by under 0.05 Å on average. At a charge of −1, with one unpaired electron and 35% of the atoms' spin on one Rh, its nearest P (at first 2.31 Å away) moves about 0.3 Å inwards, and its 3 nearest Rh (at first 2.51 Å away) move by under 0.05 Å on average. At a charge of +1, with one unpaired electron and 39% of the atoms' spin on one P, its nearest P (at first 2.31 Å away) moves about 0.05 Å inwards, and its 3 nearest Rh (at first 2.51 Å away) move about 0.05 Å outwards. At a charge of +2, its nearest P (at first 2.31 Å away) moves about 0.15 Å outwards, and its 3 nearest Rh (at first 2.51 Å away) move about 0.1 Å outwards.", "At a charge of −1 a carrier has a wide orbital, which in so small a cell gains up to 0.12 eV too much by exchange with itself, so it may be bound that much less.", "The charge +1 is stable by only 0.11 eV, which is within this method's error, so it may not be stable at all.", "The remaining notes are on the crystal's structure and ground state.", "The crystal lies 20 meV per atom above another structure of this formula, one from Alexandria in space group Pca2_1."]}, "run_times": {"this_property": ["Our DFT code, r²SCAN DFPT permittivity and Born charges with their ground state (12 atoms, 5×5×5 k-mesh, further k-points of its own for the field's response): 21 s on 16 vCPUs (AMD EPYC).", "Our DFT code, RPA@r²SCAN dielectric matrix at one q-point with its ground state (12 atoms, 4 k-points, 825 empty bands, 150 eV screening cutoff): 12 s on 16 vCPUs (AMD EPYC).", "Our DFT code, DD-RSH-CAM single point (12 atoms, 5×5×5 k-mesh): 77 s on 16 vCPUs (AMD EPYC).", "Our DFT code, DD-RSH-CAM's screened stand-in single point with band energies (12 atoms, 5×5×5 k-mesh, bands at 3 k-points): 2.2 min on 16 vCPUs (AMD EPYC).", "Our DFT code, r²SCAN single point (12 atoms, 54 k-points): 7 s on 4 vCPUs (AMD EPYC).", "Our DFT code, HSE06 single point with band energies (12 atoms, 5×5×5 k-mesh, bands at 3 k-points): 1.7 min on 16 vCPUs (AMD EPYC).", "Our DFT code, r²SCAN single point with band energies (12 atoms, 5×5×5 k-mesh, bands at 4 k-points): 11 s on 4 vCPUs (AMD EPYC).", "Our DFT code, r²SCAN DFPT Γ-point phonons, permittivity and Born charges with their ground state (12 atoms, 5×5×5 k-mesh, further k-points of its own for the field's response): 39 s on 16 vCPUs (AMD EPYC).", "pydefect, finite-size charge corrections, 18 runs: 1 to 2 s each on 4 vCPUs (AMD EPYC), summing to 32 s.", "Its runs, timed or not, include those on the perfect crystal, and the semilocal search for the defect's structures."]}}